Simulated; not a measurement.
{"formula": "SnS", "space_group": "Pnma", "property": "an insulator's onset of absorption, refractive index and limiting solar efficiency", "method": {"name": "an absorption spectrum, starting from the crystal as relaxed in r²SCAN+rVV10", "program": "dft", "settings": {"gap": "G0W0", "wavelength": 589, "thickness": 500}, "run_in": "r²SCAN+rVV10", "by_quantity": ["optical gap: r²SCAN+rVV10 with independent particles and G₀W₀'s gap, where absorption reaches 1 per μm; by direct transitions alone, 0.37 eV above the indirect gap", "band gap: G₀W₀ from r²SCAN", "birefringence: r²SCAN+rVV10 with independent particles and G₀W₀'s gap, at long wavelengths; in size", "electronic permittivity: r²SCAN+rVV10 with independent particles and G₀W₀'s gap; a mean over directions", "refractive index: r²SCAN+rVV10 with independent particles and G₀W₀'s gap, at long wavelengths; a mean over directions"], "in_general": "Direct transitions are summed as independent particles, usually on r²SCAN's bands, and all are moved by one shift, to the chosen method's least direct gap. Excitons, local fields, phonons and spin–orbit coupling are left out. Abbe numbers are typically a quarter too high, and absorption near the edge is often only half the measured. The DFT code gives the shifted dielectric function and the gap's transitions, from few k-points, since it interpolates by k·p theory. Our own scripts work out the absorption, indices, Kane energy and a film's limiting efficiency under NREL's ASTM G173 spectrum.", "caveats": ["A shift to G₀W₀'s gap, with no excitons to draw the absorption back down, tends to make the index and its dispersion too low, most where the gap is wide."]}, "notes": ["Local fields would lower the index and the absorption most for light polarised perpendicular to its layers.", "A shift to G₀W₀'s gap, with no excitons to draw the absorption back down, tends to make the index and its dispersion too low, most where the gap is wide. Our tests of the index and the Abbe number were with HSE06's gap."], "values": {"photon_energy_at_which_absorption_reaches_1_per_μm_in_eV": "1.75 (by direct transitions alone, 0.37 eV above the indirect gap)", "height_of_the_onset_of_absorption_above_the_band_gap_in_eV": 0.37, "Kane_energy_of_the_transition_across_the_least_direct_gap_in_eV": 2.43, "spread_of_the_onset_of_absorption_between_polarisations_in_eV": 0.31, "absorption_coefficient_at_589_nm_in_per_μm": 8.13, "limiting_solar_efficiency_of_a_film_500_nm_thick_in_%": 20.3, "refractive_index_at_589_nm": 4.29, "refractive_index_at_589_nm_if_that_lies_below_the_direct_gap": null, "long-wave_refractive_index_by_independent_particles": 3.41, "electronic_permittivity_by_independent_particles": 11.62, "birefringence_at_589_nm": 0.288, "birefringence_at_589_nm_if_that_lies_below_the_direct_gap": null, "long-wave_birefringence_by_independent_particles": 0.189, "Abbe_number": null, "band_gap_by_G₀W₀_to_which_the_spectrum_is_moved_in_eV": 1.38}, "structure": {"cell": {"a": 11.177, "b": 3.956, "c": 4.444}, "sites": [["Sn", "4c", 0.1186, 0.25, 0.1289], ["S", "4c", 0.3501, 0.25, 0.0154]], "relaxed_in": "r²SCAN+rVV10", "starting_structure": "a measured one from the Crystallography Open Database"}, "notes_on_the_results": {"notes": ["Optical spectrum by independent particles, in the DFT code with r²SCAN+rVV10, without excitons, local fields, phonons or spin–orbit coupling. Every transition is moved up by 0.43 eV, which makes the least direct gap the same as in G₀W₀ from r²SCAN, 1.69 eV. The band gap in G₀W₀ from r²SCAN is 1.38 eV, and without phonons nothing is absorbed between the two.", "The transition across r²SCAN+rVV10's least direct gap, at a point near k = (0, 0.31, 0), is allowed: its Kane energy 2|p|²/m is 2.43 eV, as a mean over polarisations (0.00 along a, 7.3 along b and 0.00 along c).", "Averaged over polarisations, absorption reaches 1 per μm (10⁴ cm⁻¹) at 1.75 eV, which is 0.37 eV above the band gap of 1.38 eV, and 10 per μm at 2.20 eV. At 589 nm (2.10 eV) it is 8.1 per μm.", "Some polarisation reaches 1 per μm at 1.69 eV, and at 2.00 eV all of them do, a spread of 0.31 eV. By axis, it is first reached at 2.00 eV along a, 1.69 eV along b and 1.95 eV along c.", "Up to 9 eV, the mean ε₂ has peaks of 18 at 3.2 eV and 17 at 4.6 eV.", "With the ions held, the mean permittivity is 11.62 in the static limit, for a long-wave index of 3.41 and a birefringence of 0.189. At 589 nm the mean refractive index is 4.29 (4.41 along a, 4.34 along b and 4.12 along c), with a birefringence of 0.288. That photon's energy lies above the direct gap, so the index there is the real part of a complex one, and can change fast with the wavelength. The mean index rises by 0.5770 from 656 to 486 nm, for an Abbe number of 5.7, which doesn't count, since the crystal absorbs at or near those wavelengths.", "Sunlight (AM1.5G) offers 33.8 mA/cm² above the band gap of 1.38 eV, of which a film 500 nm thick on a mirror, with no reflection at its front, absorbs 20.7 by direct transitions. With only the radiative loss of a perfect absorber with that gap, the film's efficiency would be 20.3%."]}, "run_times": {"this_calculation": ["G₀W₀@r²SCAN quasiparticle energies with their ground state, 4 runs (8 atoms): from 37 s (4 k-points, 486 bands, 100 eV screening cutoff) to 6.3 min (32 k-points, 486 bands, 100 eV screening cutoff) on 4 vCPUs, summing to 12 min.", "G₀W₀@r²SCAN quasiparticle energies with their ground state, 2 runs (8 atoms): 5.8 min (4 k-points, 1,927 bands, 260 eV screening cutoff) and 7.3 min (64 k-points, 486 bands, 100 eV screening cutoff) on 16 vCPUs (AMD EPYC).", "r²SCAN+rVV10 single point with band energies (8 atoms, 50 k-points, bands at 16 k-points): 10 s on 4 vCPUs (AMD EPYC).", "r²SCAN+rVV10 single point with independent-particle optics, 2 runs (8 atoms, 80 k-points): 20 s (1 k-point for the optics, 13 empty bands) and 2.5 min (37 empty bands) on 4 vCPUs (AMD EPYC).", "Together these used 4.5 vCPU-hours."]}}